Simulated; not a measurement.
{"formula": "MnHPO3", "space_group": "P2_1/c", "property": "magnetic ground state among collinear orders", "method": {"name": "r²SCAN+U (U = 1.7 eV on Mn)", "program": "dft", "known_error": "On oxides and halides with a U in our tests, it told rightly whether a magnet has a net moment or is an antiferromagnet in 158 of 184, missed measured ordered moments by 0.3 μB on average, and gave an order to 10 of 11 that really have none. Its competing phases and elements may have used any of our builds. Put on one zero, their energies agreed within 0.13 meV per atom in nine of ten, but about one magnetic run in fifty ended in another state."}, "notes": ["The moments are spins alone, and a site's is that within a sphere whose radius is about 0.4 of its atom's shortest bond.", "A label such as Mn1 counts that element's sites, in the structure's order.", "In our tests on oxides of divalent Mn or Ni, the gap in r²SCAN with a U was mostly too narrow, by up to 1.8 eV."], "caution": "Some of these results are doubtful; see the notes after them.", "structure": {"cell": {"a": 8.078, "b": 8.226, "c": 10.428, "beta": 124.89}, "sites": [["Mn", "4e", 0.027, 0.2083, 0.0127], ["Mn", "4e", 0.3219, 0.134, 0.8759], ["H", "4e", 0.2709, 0.5806, 0.877], ["H", "4e", 0.4007, 0.5062, 0.1449], ["P", "4e", 0.0919, 0.0074, 0.314], ["P", "4e", 0.4479, 0.6477, 0.2341], ["O", "4e", 0.0153, 0.5134, 0.3645], ["O", "4e", 0.0437, 0.084, 0.6518], ["O", "4e", 0.1493, 0.1746, 0.3934], ["O", "4e", 0.2833, 0.7288, 0.6411], ["O", "4e", 0.3483, 0.2081, 0.2273], ["O", "4e", 0.4687, 0.5917, 0.3838]], "relaxed_in": "r²SCAN+U (U = 1.7 eV on Mn)", "starting_structure": "a measured one from the Crystallography Open Database"}, "values": {"magnetic_order": "antiferromagnetic", "kind_of_order_is_decided_in_this_method": true, "net_moment_μB_per_formula_unit": 0.0, "site_moments_μB": {"Mn1": [4.2, -4.2], "Mn2": [4.2, -4.2], "O2": [0.04, -0.04], "O5": [0.03, -0.03], "O6": [0.04, -0.04]}, "list_of_orders": [{"order": "the ground state's order (spins opposed in none of the Mn2–Mn2 pairs at 3.36 Å, none of the Mn1–Mn2 pairs at 3.37 Å and all at 3.46 Å)", "energy_meV_per_magnetic_atom": -4.9}, {"order": "spins opposed in none of the Mn2–Mn2 pairs at 3.36 Å, all of the Mn1–Mn2 pairs at 3.37 Å and all at 3.46 Å", "energy_meV_per_magnetic_atom": -3.6}, {"order": "spins opposed in none of the Mn2–Mn2 pairs at 3.36 Å, 1/4 of the Mn1–Mn2 pairs at 3.37 Å and 3/4 at 3.46 Å", "energy_meV_per_magnetic_atom": -3.5}, {"order": "spins opposed in all of the Mn2–Mn2 pairs at 3.36 Å, none of the Mn1–Mn2 pairs at 3.37 Å and all at 3.46 Å", "energy_meV_per_magnetic_atom": -3.1}, {"order": "parallel spins", "energy_meV_per_magnetic_atom": 0}]}, "ground_state": {"method": "r²SCAN+U", "program": "dft", "energy_above_hull_meV_per_atom": 0}, "notes_on_the_results": {"notes": ["By their coarse meshes of k-points, the list's energies can be several meV off.", "Spins are parallel out to 3.37 Å, and opposed in all of the Mn1–Mn2 pairs at 3.46 Å and in all at 4.58 Å. The spins form alternating (1 0 −1) layers, 3.9 Å apart.", "This is the lowest state found from 53 collinear starts. The list's distances and energies, per Mn, are from rougher runs with fewer k-points, on the structure relaxed from parallel spins. With the full k-points, and relaxed only where that promised a gain, this state lies 4.9 meV per Mn below parallel spins. Relaxing this order promised next to no gain, so its structure is the one to which the parallel start relaxed. The list leaves out further states, from −3.2 up."]}}